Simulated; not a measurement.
{"formula": "Y4Si2O7S3", "space_group": "I4_1/amd", "property": "infrared spectrum", "method": {"name": "r²SCAN, from the harmonic vibrations at Γ and the Born charges", "program": "dft", "known_error": "In our tests of r²SCAN on 200 measured infrared and Raman lines of 41 crystals, half of the frequencies were within 1.6% and nine in ten within 7%, soft ones worst, but no intensity was compared with a measurement."}, "notes": ["By symmetry, the optical modes are 12A1g + 15B1g + 9B2g + 25Eg, seen in Raman spectra alone; 15A2u + 24Eu, seen in infrared spectra alone; and 8A1u + 10A2g + 9B1u + 13B2u, seen in neither.", "Only a few kinds of bond are examined in naming a mode's motion, so it may also stretch others.", "The lines are at their harmonic, transverse frequencies, and a negative one is imaginary. Stability away from Γ wasn't calculated. Intensities are areas, averaged over directions and for a mole of the formula as it's written. A relative one has the largest as 100, and is null where symmetry forbids the line. Brackets give the direction of the field that is absorbed. Only the main shares of the kinetic energy are given.", "The remaining notes are on the crystal's structure and ground state.", "The gap in r²SCAN is typically 20 to 30% too narrow, by our tests."], "structure": {"origin_choice": 2, "cell": {"a": 11.674, "c": 13.638}, "sites": [["Y", "16g", 0.1718, 0.4218, 0.875], ["Y", "16h", 0, 0.0136, 0.3409], ["Si", "16h", 0, 0.1249, 0.0961], ["O", "8e", 0, 0.25, 0.1482], ["O", "16h", 0, 0.0178, 0.1738], ["O", "32i", 0.1224, 0.1089, 0.0415], ["S", "4a", 0, 0.75, 0.125], ["S", "4b", 0, 0.25, 0.375], ["S", "16f", 0.3535, 0, 0]], "relaxed_in": "r²SCAN", "starting_structure": "a measured one from the Crystallography Open Database"}, "values": {"infrared_active_lines": 39, "strongest_line_cm-1": null, "as_calculated_for_the_unstable_structure": {"strongest_line_cm-1": 983, "its_intensity_km_per_mol": 2153, "total_intensity_km_per_mol": 12859, "highest_polar_longitudinal_frequency_cm-1": 1061, "lines": [{"frequency_cm-1": -24, "symmetry": "A2g", "relative_intensity": null, "raman_active": false, "kinetic_energy": "S 48%, Y 45%"}, {"frequency_cm-1": 24, "symmetry": "Eg", "relative_intensity": null, "raman_active": true, "kinetic_energy": "Y 48%, O 31%, S 20%"}, {"frequency_cm-1": 81, "symmetry": "Eu (⊥ c)", "relative_intensity": 3, "raman_active": false, "kinetic_energy": "Y 62%, S 31%"}, {"frequency_cm-1": 94, "symmetry": "B2u", "relative_intensity": null, "raman_active": false, "kinetic_energy": "Y 56%, S 34%"}, {"frequency_cm-1": 95, "symmetry": "A2u (∥ c)", "relative_intensity": 2, "raman_active": false, "kinetic_energy": "S 79%"}, {"frequency_cm-1": 102, "symmetry": "Eg", "relative_intensity": null, "raman_active": true, "kinetic_energy": "Y 75%"}, {"frequency_cm-1": 103, "symmetry": "A1u", "relative_intensity": null, "raman_active": false, "kinetic_energy": "Y 85%"}, {"frequency_cm-1": 107, "symmetry": "B2g", "relative_intensity": null, "raman_active": true, "kinetic_energy": "Y 86%"}, {"frequency_cm-1": 108, "symmetry": "Eu (⊥ c)", "relative_intensity": 17, "raman_active": false, "kinetic_energy": "Y 76%"}, {"frequency_cm-1": 110, "symmetry": "B1u", "relative_intensity": null, "raman_active": false, "kinetic_energy": "Y 92%"}, {"frequency_cm-1": 114, "symmetry": "B1g", "relative_intensity": null, "raman_active": true, "kinetic_energy": "Y 89%"}, {"frequency_cm-1": 115, "symmetry": "A2u (∥ c)", "relative_intensity": 0, "raman_active": false, "kinetic_energy": "Y 90%"}, {"frequency_cm-1": 116, "symmetry": "A1g", "relative_intensity": null, "raman_active": true, "kinetic_energy": "Y 77%"}, {"frequency_cm-1": 117, "symmetry": "Eg", "relative_intensity": null, "raman_active": true, "kinetic_energy": "Y 76%"}, {"frequency_cm-1": 119, "symmetry": "B2g", "relative_intensity": null, "raman_active": true, "kinetic_energy": "Y 61%, S 37%"}, {"frequency_cm-1": 122, "symmetry": "Eg", "relative_intensity": null, "raman_active": true, "kinetic_energy": "O 51%, Y 28%, S 18%"}, {"frequency_cm-1": 123, "symmetry": "Eu (⊥ c)", "relative_intensity": 18, "raman_active": false, "kinetic_energy": "Y 66%, S 19%"}, {"frequency_cm-1": 128, "symmetry": "A2g", "relative_intensity": null, "raman_active": false, "kinetic_energy": "Y 81%"}, {"frequency_cm-1": 129, "symmetry": "B1u", "relative_intensity": null, "raman_active": false, "kinetic_energy": "Y 77%"}, {"frequency_cm-1": 134, "symmetry": "B1g", "relative_intensity": null, "raman_active": true, "kinetic_energy": "Y 67%, S 23%"}, {"frequency_cm-1": 138, "symmetry": "A2g", "relative_intensity": null, "raman_active": false, "kinetic_energy": "Y 68%, S 25%"}, {"frequency_cm-1": 142, "symmetry": "Eg", "relative_intensity": null, "raman_active": true, "kinetic_energy": "Y 67%, S 25%"}, {"frequency_cm-1": 147, "symmetry": "B2u", "relative_intensity": null, "raman_active": false, "kinetic_energy": "Y 73%, O 18%"}, {"frequency_cm-1": 147, "symmetry": "A2u (∥ c)", "relative_intensity": 15, "raman_active": false, "kinetic_energy": "S 76%"}, {"frequency_cm-1": 147, "symmetry": "B1g", "relative_intensity": null, "raman_active": true, "kinetic_energy": "S 66%, Y 23%"}, {"frequency_cm-1": 149, "symmetry": "Eu (⊥ c)", "relative_intensity": 1, "raman_active": false, "kinetic_energy": "Y 80%"}, {"frequency_cm-1": 149, "symmetry": "Eg", "relative_intensity": null, "raman_active": true, "kinetic_energy": "Y 69%"}, {"frequency_cm-1": 151, "symmetry": "A2u (∥ c)", "relative_intensity": 0, "raman_active": false, "kinetic_energy": "Y 94%"}, {"frequency_cm-1": 158, "symmetry": "Eu (⊥ c)", "relative_intensity": 6, "raman_active": false, "kinetic_energy": "Y 48%, O 27%"}, {"frequency_cm-1": 164, "symmetry": "B1g", "relative_intensity": null, "raman_active": true, "kinetic_energy": "S 63%, Y 21%"}, {"frequency_cm-1": 167, "symmetry": "Eu (⊥ c)", "relative_intensity": 10, "raman_active": false, "kinetic_energy": "Y 41%, O 33%, S 19%"}, {"frequency_cm-1": 168, "symmetry": "A1g", "relative_intensity": null, "raman_active": true, "kinetic_energy": "Y 95%"}, {"frequency_cm-1": 173, "symmetry": "A2g", "relative_intensity": null, "raman_active": false, "kinetic_energy": "Y 71%, S 26%"}, {"frequency_cm-1": 174, "symmetry": "B2u", "relative_intensity": null, "raman_active": false, "kinetic_energy": "Y 64%, O 18%"}, {"frequency_cm-1": 175, "symmetry": "B2g", "relative_intensity": null, "raman_active": true, "kinetic_energy": "S 52%, Y 41%"}, {"frequency_cm-1": 177, "symmetry": "A2u (∥ c)", "relative_intensity": 6, "raman_active": false, "kinetic_energy": "S 73%"}, {"frequency_cm-1": 182, "symmetry": "A1u", "relative_intensity": null, "raman_active": false, "kinetic_energy": "Y 90%"}, {"frequency_cm-1": 185, "symmetry": "Eg", "relative_intensity": null, "raman_active": true, "kinetic_energy": "Y 68%"}, {"frequency_cm-1": 186, "symmetry": "Eu (⊥ c)", "relative_intensity": 5, "raman_active": false, "kinetic_energy": "Y 39%, O 37%, S 19%"}, {"frequency_cm-1": 190, "symmetry": "B1u", "relative_intensity": null, "raman_active": false, "kinetic_energy": "Y 94%"}, {"frequency_cm-1": 195, "symmetry": "A1g", "relative_intensity": null, "raman_active": true, "kinetic_energy": "Y 84%"}, {"frequency_cm-1": 195, "symmetry": "B2g", "relative_intensity": null, "raman_active": true, "kinetic_energy": "O 54%, S 31%", "motion": "stretches Y–O"}, {"frequency_cm-1": 196, "symmetry": "A2u (∥ c)", "relative_intensity": 1, "raman_active": false, "kinetic_energy": "Y 38%, S 29%, O 28%"}, {"frequency_cm-1": 197, "symmetry": "Eg", "relative_intensity": null, "raman_active": true, "kinetic_energy": "Y 82%"}, {"frequency_cm-1": 206, "symmetry": "B2u", "relative_intensity": null, "raman_active": false, "kinetic_energy": "S 47%, Y 42%"}, {"frequency_cm-1": 210, "symmetry": "B1g", "relative_intensity": null, "raman_active": true, "kinetic_energy": "Y 41%, S 25%, Si 21%"}, {"frequency_cm-1": 213, "symmetry": "Eu (⊥ c)", "relative_intensity": 52, "raman_active": false, "kinetic_energy": "S 44%, Y 36%, O 18%"}, {"frequency_cm-1": 214, "symmetry": "B2u", "relative_intensity": null, "raman_active": false, "kinetic_energy": "Y 49%, O 25%, S 17%"}, {"frequency_cm-1": 215, "symmetry": "Eg", "relative_intensity": null, "raman_active": true, "kinetic_energy": "S 51%, Y 23%, O 21%"}, {"frequency_cm-1": 219, "symmetry": "A2g", "relative_intensity": null, "raman_active": false, "kinetic_energy": "S 42%, O 33%, Y 20%"}, {"frequency_cm-1": 226, "symmetry": "A2u (∥ c)", "relative_intensity": 42, "raman_active": false, "kinetic_energy": "Y 42%, S 30%, O 15%"}, {"frequency_cm-1": 227, "symmetry": "Eg", "relative_intensity": null, "raman_active": true, "kinetic_energy": "O 38%, S 36%"}, {"frequency_cm-1": 231, "symmetry": "B1g", "relative_intensity": null, "raman_active": true, "kinetic_energy": "Y 90%"}, {"frequency_cm-1": 232, "symmetry": "A1g", "relative_intensity": null, "raman_active": true, "kinetic_energy": "O 40%, Si 34%, Y 23%", "motion": "shifts Si₂O₇ groups"}, {"frequency_cm-1": 233, "symmetry": "Eu (⊥ c)", "relative_intensity": 0, "raman_active": false, "kinetic_energy": "S 44%, O 31%, Y 23%"}, {"frequency_cm-1": 236, "symmetry": "Eu (⊥ c)", "relative_intensity": 8, "raman_active": false, "kinetic_energy": "S 69%, Y 16%"}, {"frequency_cm-1": 238, "symmetry": "B1u", "relative_intensity": null, "raman_active": false, "kinetic_energy": "S 71%, O 17%"}, {"frequency_cm-1": 239, "symmetry": "Eg", "relative_intensity": null, "raman_active": true, "kinetic_energy": "S 40%, O 39%"}, {"frequency_cm-1": 249, "symmetry": "A1u", "relative_intensity": null, "raman_active": false, "kinetic_energy": "S 48%, O 24%, Y 21%"}, {"frequency_cm-1": 249, "symmetry": "B1g", "relative_intensity": null, "raman_active": true, "kinetic_energy": "Y 51%, O 31%, Si 15%", "motion": "stretches Y–O"}, {"frequency_cm-1": 255, "symmetry": "Eg", "relative_intensity": null, "raman_active": true, "kinetic_energy": "S 50%, O 24%"}, {"frequency_cm-1": 256, "symmetry": "A2u (∥ c)", "relative_intensity": 4, "raman_active": false, "kinetic_energy": "S 55%, O 20%, Si 20%"}, {"frequency_cm-1": 257, "symmetry": "Eu (⊥ c)", "relative_intensity": 0, "raman_active": false, "kinetic_energy": "S 43%, O 29%, Si 16%"}, {"frequency_cm-1": 263, "symmetry": "Eu (⊥ c)", "relative_intensity": 0, "raman_active": false, "kinetic_energy": "S 67%, O 18%"}, {"frequency_cm-1": 263, "symmetry": "B2g", "relative_intensity": null, "raman_active": true, "kinetic_energy": "S 50%, O 43%", "motion": "stretches Y–O"}, {"frequency_cm-1": 266, "symmetry": "A2g", "relative_intensity": null, "raman_active": false, "kinetic_energy": "S 46%, O 39%"}, {"frequency_cm-1": 267, "symmetry": "Eg", "relative_intensity": null, "raman_active": true, "kinetic_energy": "S 61%, O 22%"}, {"frequency_cm-1": 276, "symmetry": "Eu (⊥ c)", "relative_intensity": 38, "raman_active": false, "kinetic_energy": "O 42%, S 34%, Y 17%", "motion": "stretches Y–O"}, {"frequency_cm-1": 277, "symmetry": "A1g", "relative_intensity": null, "raman_active": true, "kinetic_energy": "O 58%, S 16%", "motion": "bends Si₂O₇ groups"}, {"frequency_cm-1": 281, "symmetry": "B2u", "relative_intensity": null, "raman_active": false, "kinetic_energy": "S 74%, O 15%"}, {"frequency_cm-1": 286, "symmetry": "A2u (∥ c)", "relative_intensity": 16, "raman_active": false, "kinetic_energy": "Y 41%, O 36%, S 20%", "motion": "stretches Y–O"}, {"frequency_cm-1": 290, "symmetry": "B2u", "relative_intensity": null, "raman_active": false, "kinetic_energy": "O 63%, Si 28%", "motion": "stretches Y–O"}, {"frequency_cm-1": 293, "symmetry": "B1u", "relative_intensity": null, "raman_active": false, "kinetic_energy": "O 64%, Y 24%", "motion": "turns Si₂O₇ groups"}, {"frequency_cm-1": 293, "symmetry": "B1g", "relative_intensity": null, "raman_active": true, "kinetic_energy": "S 85%"}, {"frequency_cm-1": 295, "symmetry": "Eg", "relative_intensity": null, "raman_active": true, "kinetic_energy": "O 39%, Si 25%, S 24%", "motion": "stretches Y–O"}, {"frequency_cm-1": 300, "symmetry": "Eg", "relative_intensity": null, "raman_active": true, "kinetic_energy": "S 83%"}, {"frequency_cm-1": 305, "symmetry": "A1u", "relative_intensity": null, "raman_active": false, "kinetic_energy": "O 64%, S 23%", "motion": "bends Si₂O₇ groups"}, {"frequency_cm-1": 307, "symmetry": "B1u", "relative_intensity": null, "raman_active": false, "kinetic_energy": "O 77%, S 19%", "motion": "bends Si₂O₇ groups"}, {"frequency_cm-1": 308, "symmetry": "A2g", "relative_intensity": null, "raman_active": false, "kinetic_energy": "O 96%", "motion": "bends Si₂O₇ groups"}, {"frequency_cm-1": 308, "symmetry": "A1g", "relative_intensity": null, "raman_active": true, "kinetic_energy": "S 72%, O 22%"}, {"frequency_cm-1": 313, "symmetry": "B1g", "relative_intensity": null, "raman_active": true, "kinetic_energy": "O 69%", "motion": "bends Si₂O₇ groups"}, {"frequency_cm-1": 318, "symmetry": "Eu (⊥ c)", "relative_intensity": 4, "raman_active": false, "kinetic_energy": "O 88%", "motion": "stretches Y–O"}, {"frequency_cm-1": 320, "symmetry": "B2g", "relative_intensity": null, "raman_active": true, "kinetic_energy": "O 72%, S 25%", "motion": "bends Si₂O₇ groups"}, {"frequency_cm-1": 326, "symmetry": "A1u", "relative_intensity": null, "raman_active": false, "kinetic_energy": "O 88%", "motion": "turns Si₂O₇ groups"}, {"frequency_cm-1": 327, "symmetry": "Eg", "relative_intensity": null, "raman_active": true, "kinetic_energy": "O 81%", "motion": "turns Si₂O₇ groups"}, {"frequency_cm-1": 330, "symmetry": "Eu (⊥ c)", "relative_intensity": 6, "raman_active": false, "kinetic_energy": "O 42%, S 30%, Si 23%"}, {"frequency_cm-1": 355, "symmetry": "Eu (⊥ c)", "relative_intensity": 2, "raman_active": false, "kinetic_energy": "O 66%, S 19%", "motion": "bends Si₂O₇ groups"}, {"frequency_cm-1": 358, "symmetry": "A2u (∥ c)", "relative_intensity": 0, "raman_active": false, "kinetic_energy": "O 90%", "motion": "bends Si₂O₇ groups"}, {"frequency_cm-1": 359, "symmetry": "A2g", "relative_intensity": null, "raman_active": false, "kinetic_energy": "O 76%, Si 17%", "motion": "bends Si₂O₇ groups"}, {"frequency_cm-1": 360, "symmetry": "B2g", "relative_intensity": null, "raman_active": true, "kinetic_energy": "O 79%, Si 20%", "motion": "bends Si₂O₇ groups"}, {"frequency_cm-1": 366, "symmetry": "A1g", "relative_intensity": null, "raman_active": true, "kinetic_energy": "O 92%", "motion": "bends Si₂O₇ groups"}, {"frequency_cm-1": 368, "symmetry": "Eg", "relative_intensity": null, "raman_active": true, "kinetic_energy": "O 85%", "motion": "bends Si₂O₇ groups"}, {"frequency_cm-1": 374, "symmetry": "B1g", "relative_intensity": null, "raman_active": true, "kinetic_energy": "O 87%", "motion": "bends Si₂O₇ groups"}, {"frequency_cm-1": 383, "symmetry": "B2u", "relative_intensity": null, "raman_active": false, "kinetic_energy": "O 84%", "motion": "bends Si₂O₇ groups"}, {"frequency_cm-1": 402, "symmetry": "B1u", "relative_intensity": null, "raman_active": false, "kinetic_energy": "O 92%", "motion": "bends Si₂O₇ groups"}, {"frequency_cm-1": 421, "symmetry": "A1u", "relative_intensity": null, "raman_active": false, "kinetic_energy": "O 80%, Si 16%", "motion": "bends Si₂O₇ groups"}, {"frequency_cm-1": 421, "symmetry": "A2u (∥ c)", "relative_intensity": 27, "raman_active": false, "kinetic_energy": "O 83%", "motion": "bends Si₂O₇ groups"}, {"frequency_cm-1": 428, "symmetry": "B2u", "relative_intensity": null, "raman_active": false, "kinetic_energy": "O 87%", "motion": "bends Si₂O₇ groups"}, {"frequency_cm-1": 432, "symmetry": "Eg", "relative_intensity": null, "raman_active": true, "kinetic_energy": "O 71%, Si 21%", "motion": "bends Si₂O₇ groups"}, {"frequency_cm-1": 436, "symmetry": "Eu (⊥ c)", "relative_intensity": 0, "raman_active": false, "kinetic_energy": "O 77%, Si 17%", "motion": "bends Si₂O₇ groups"}, {"frequency_cm-1": 440, "symmetry": "B1g", "relative_intensity": null, "raman_active": true, "kinetic_energy": "O 82%", "motion": "bends Si₂O₇ groups"}, {"frequency_cm-1": 448, "symmetry": "Eg", "relative_intensity": null, "raman_active": true, "kinetic_energy": "O 93%", "motion": "bends Si₂O₇ groups"}, {"frequency_cm-1": 466, "symmetry": "Eu (⊥ c)", "relative_intensity": 7, "raman_active": false, "kinetic_energy": "O 93%", "motion": "bends Si₂O₇ groups"}, {"frequency_cm-1": 478, "symmetry": "A1g", "relative_intensity": null, "raman_active": true, "kinetic_energy": "O 86%", "motion": "bends Si₂O₇ groups"}, {"frequency_cm-1": 496, "symmetry": "Eu (⊥ c)", "relative_intensity": 31, "raman_active": false, "kinetic_energy": "O 71%, Si 27%", "motion": "bends Si₂O₇ groups"}, {"frequency_cm-1": 512, "symmetry": "A2g", "relative_intensity": null, "raman_active": false, "kinetic_energy": "O 77%, Si 21%", "motion": "bends Si₂O₇ groups"}, {"frequency_cm-1": 522, "symmetry": "A2u (∥ c)", "relative_intensity": 3, "raman_active": false, "kinetic_energy": "O 77%, Si 20%", "motion": "bends Si₂O₇ groups"}, {"frequency_cm-1": 530, "symmetry": "B1u", "relative_intensity": null, "raman_active": false, "kinetic_energy": "O 76%, Si 22%", "motion": "bends Si₂O₇ groups"}, {"frequency_cm-1": 531, "symmetry": "B1g", "relative_intensity": null, "raman_active": true, "kinetic_energy": "O 84%", "motion": "bends Si₂O₇ groups"}, {"frequency_cm-1": 534, "symmetry": "Eg", "relative_intensity": null, "raman_active": true, "kinetic_energy": "O 73%, Si 24%", "motion": "bends Si₂O₇ groups"}, {"frequency_cm-1": 544, "symmetry": "A1u", "relative_intensity": null, "raman_active": false, "kinetic_energy": "O 86%", "motion": "bends Si₂O₇ groups"}, {"frequency_cm-1": 544, "symmetry": "B2g", "relative_intensity": null, "raman_active": true, "kinetic_energy": "O 79%, Si 19%", "motion": "bends Si₂O₇ groups"}, {"frequency_cm-1": 544, "symmetry": "A1g", "relative_intensity": null, "raman_active": true, "kinetic_energy": "O 82%, Si 17%", "motion": "bends Si₂O₇ groups"}, {"frequency_cm-1": 546, "symmetry": "Eu (⊥ c)", "relative_intensity": 19, "raman_active": false, "kinetic_energy": "O 75%, Si 21%", "motion": "bends Si₂O₇ groups"}, {"frequency_cm-1": 551, "symmetry": "B2u", "relative_intensity": null, "raman_active": false, "kinetic_energy": "O 84%", "motion": "bends Si₂O₇ groups"}, {"frequency_cm-1": 570, "symmetry": "Eg", "relative_intensity": null, "raman_active": true, "kinetic_energy": "O 77%, Si 19%", "motion": "bends Si₂O₇ groups"}, {"frequency_cm-1": 738, "symmetry": "B2u", "relative_intensity": null, "raman_active": false, "kinetic_energy": "O 66%, Si 34%", "motion": "stretches Si–O symmetrically"}, {"frequency_cm-1": 739, "symmetry": "A2u (∥ c)", "relative_intensity": 8, "raman_active": false, "kinetic_energy": "O 63%, Si 37%", "motion": "stretches Si–O symmetrically"}, {"frequency_cm-1": 749, "symmetry": "B1g", "relative_intensity": null, "raman_active": true, "kinetic_energy": "O 64%, Si 35%", "motion": "stretches Si–O symmetrically"}, {"frequency_cm-1": 758, "symmetry": "A1g", "relative_intensity": null, "raman_active": true, "kinetic_energy": "O 65%, Si 35%", "motion": "stretches Si–O symmetrically"}, {"frequency_cm-1": 855, "symmetry": "A2u (∥ c)", "relative_intensity": 74, "raman_active": false, "kinetic_energy": "O 63%, Si 37%", "motion": "stretches Si–O antisymmetrically"}, {"frequency_cm-1": 858, "symmetry": "Eu (⊥ c)", "relative_intensity": 0, "raman_active": false, "kinetic_energy": "O 83%, Si 17%", "motion": "stretches Si–O"}, {"frequency_cm-1": 863, "symmetry": "Eg", "relative_intensity": null, "raman_active": true, "kinetic_energy": "O 87%", "motion": "stretches Si–O"}, {"frequency_cm-1": 863, "symmetry": "A1g", "relative_intensity": null, "raman_active": true, "kinetic_energy": "O 62%, Si 38%", "motion": "stretches Si–O antisymmetrically"}, {"frequency_cm-1": 873, "symmetry": "Eu (⊥ c)", "relative_intensity": 38, "raman_active": false, "kinetic_energy": "O 73%, Si 26%", "motion": "stretches Si–O"}, {"frequency_cm-1": 876, "symmetry": "Eg", "relative_intensity": null, "raman_active": true, "kinetic_energy": "O 69%, Si 30%", "motion": "stretches Si–O antisymmetrically"}, {"frequency_cm-1": 897, "symmetry": "B1g", "relative_intensity": null, "raman_active": true, "kinetic_energy": "O 65%, Si 34%", "motion": "stretches Si–O antisymmetrically"}, {"frequency_cm-1": 909, "symmetry": "B2u", "relative_intensity": null, "raman_active": false, "kinetic_energy": "O 66%, Si 34%", "motion": "stretches Si–O antisymmetrically"}, {"frequency_cm-1": 938, "symmetry": "B1g", "relative_intensity": null, "raman_active": true, "kinetic_energy": "O 62%, Si 37%", "motion": "stretches Si–O symmetrically"}, {"frequency_cm-1": 942, "symmetry": "A2u (∥ c)", "relative_intensity": 0, "raman_active": false, "kinetic_energy": "O 64%, Si 36%", "motion": "stretches Si–O symmetrically"}, {"frequency_cm-1": 942, "symmetry": "B2u", "relative_intensity": null, "raman_active": false, "kinetic_energy": "O 59%, Si 41%", "motion": "stretches Si–O"}, {"frequency_cm-1": 947, "symmetry": "A1g", "relative_intensity": null, "raman_active": true, "kinetic_energy": "O 64%, Si 36%", "motion": "stretches Si–O symmetrically"}, {"frequency_cm-1": 951, "symmetry": "A2g", "relative_intensity": null, "raman_active": false, "kinetic_energy": "O 56%, Si 44%", "motion": "stretches Si–O antisymmetrically"}, {"frequency_cm-1": 956, "symmetry": "B2g", "relative_intensity": null, "raman_active": true, "kinetic_energy": "O 56%, Si 43%", "motion": "stretches Si–O antisymmetrically"}, {"frequency_cm-1": 963, "symmetry": "B1u", "relative_intensity": null, "raman_active": false, "kinetic_energy": "O 55%, Si 44%", "motion": "stretches Si–O antisymmetrically"}, {"frequency_cm-1": 965, "symmetry": "Eg", "relative_intensity": null, "raman_active": true, "kinetic_energy": "O 56%, Si 44%", "motion": "stretches Si–O antisymmetrically"}, {"frequency_cm-1": 983, "symmetry": "Eu (⊥ c)", "relative_intensity": 100, "raman_active": false, "kinetic_energy": "O 56%, Si 43%", "motion": "stretches Si–O antisymmetrically"}, {"frequency_cm-1": 985, "symmetry": "A1u", "relative_intensity": null, "raman_active": false, "kinetic_energy": "O 55%, Si 44%", "motion": "stretches Si–O antisymmetrically"}, {"frequency_cm-1": 1048, "symmetry": "Eu (⊥ c)", "relative_intensity": 28, "raman_active": false, "kinetic_energy": "O 77%, Si 23%", "motion": "stretches Si–O antisymmetrically"}, {"frequency_cm-1": 1053, "symmetry": "Eg", "relative_intensity": null, "raman_active": true, "kinetic_energy": "O 76%, Si 24%", "motion": "stretches Si–O antisymmetrically"}]}}, "ground_state": {"method": "r²SCAN", "program": "dft", "energy_above_hull_meV_per_atom": 0, "magnetic_order": "none"}, "notes_on_the_results": {"notes": ["No line or strength counts as a value, since the structure is unstable.", "The Born charges, as means over directions and each element's atoms, are 3.94 for Y, 3.48 for Si, −2.24 for O and −2.34 for S. A line's dipole needn't follow from the mean Born charges, since their principal values run from −2.79 to −1.52 for O and from −3.12 to −0.98 for S.", "An imaginary frequency means that in r²SCAN the crystal would distort along that vibration. Moving the atoms along the vibration at 24i cm⁻¹ would lower the space group to I4_1/a."]}, "run_times": {"this_property": ["r²SCAN DFPT Γ-point phonons, permittivity and Born charges with their ground state (64 atoms, 16 k-points, further k-points of its own for the field's response): 3.7 min on 16 vCPUs (AMD EPYC)."]}}